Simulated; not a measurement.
{"formula": "C14H16CoO9", "space_group": "P-1", "property": "relaxed structure and formation energy", "method": {"name": "r²SCAN+rVV10", "program": "dft", "known_error": "On molecular and organic crystals with hydrogen in our tests, none with a Hubbard U, it put 14 formation energies 0.1 eV per atom below their measured enthalpies, and made volumes 5% too small, on average. Its competing phases and elements may have used any of our builds. Put on one zero, their energies agreed within 0.13 meV per atom in nine of ten, but about one magnetic run in fifty ended in another state."}, "notes": ["The hull is built from a list of measured and predicted phases of these elements, in the same method. Most of those were relaxed by a learned potential and then loosely by DFT, which in a few left the potential's cell as it was.", "In our tests the cohesive energies of 22 transition metals missed by 0.4 eV per atom on average, and a compound carries its elements' errors in proportion.", "The formation energy leaves out zero-point energy, which matters with so much hydrogen.", "An organic compound can lie far above the hull and still keep, since its bonds change only over high barriers.", "The groups are judged by their atoms' distances, and leave out bonds to metals.", "A label such as Co1 counts that element's sites, in the structure's order.", "Our list of phases has no other structure of this formula, so none was compared.", "Its gap is called direct or indirect in the zone of the magnetic cell, which is twice as large as the crystal's primitive cell and folds its bands.", "Without a U, the gap in r²SCAN+rVV10 of a compound with moments on an open d shell can be several times too narrow.", "r²SCAN+rVV10 can choose the wrong magnetic order, or give one to a crystal that really has none."], "structure": {"cell": {"a": 4.668, "b": 5.553, "c": 26.359, "alpha": 89.64, "beta": 90.28, "gamma": 85.91}, "sites": [["Co", "1a", 0, 0, 0], ["Co", "1f", 0.5, 0, 0.5], ["H", "2i", 0.0614, 0.5255, 0.6384], ["H", "2i", 0.0481, 0.2895, 0.5068], ["H", "2i", 0.0542, 0.8634, 0.8746], ["H", "2i", 0.0544, 0.4207, 0.2763], ["H", "2i", 0.0646, 0.1705, 0.8057], ["H", "2i", 0.0763, 0.9471, 0.4308], ["H", "2i", 0.1815, 0.5388, 0.9644], ["H", "2i", 0.2737, 0.379, 0.4662], ["H", "2i", 0.1995, 0.6374, 0.0965], ["H", "2i", 0.2426, 0.5498, 0.195], ["H", "2i", 0.319, 0.6744, 0.6747], ["H", "2i", 0.2809, 0.3164, 0.7272], ["H", "2i", 0.3063, 0.718, 0.4296], ["H", "2i", 0.3735, 0.7444, 0.343], ["H", "2i", 0.3725, 0.8138, 0.142], ["H", "2i", 0.4107, 0.7305, 0.9686], ["C", "2i", 0.1773, 0.6902, 0.6415], ["C", "2i", 0.1946, 0.0882, 0.3141], ["C", "2i", 0.2076, 0.8442, 0.8438], ["C", "2i", 0.1982, 0.2593, 0.276], ["C", "2i", 0.2141, 0.0117, 0.8057], ["C", "2i", 0.3595, 0.7125, 0.5945], ["C", "2i", 0.3823, 0.8771, 0.3128], ["C", "2i", 0.4077, 0.6405, 0.8437], ["C", "2i", 0.392, 0.2258, 0.2352], ["C", "2i", 0.3964, 0.3948, 0.1948], ["C", "2i", 0.4135, 0.9838, 0.7656], ["C", "2i", 0.4059, 0.7034, 0.108], ["C", "2i", 0.4265, 0.1555, 0.7261], ["C", "2i", 0.4861, 0.1331, 0.9329], ["O", "2i", 0.0183, 0.1037, 0.3549], ["O", "2i", 0.2333, 0.6779, 0.9838], ["O", "2i", 0.236, 0.183, 0.9493], ["O", "2i", 0.249, 0.319, 0.5012], ["O", "2i", 0.2134, 0.8439, 0.451], ["O", "2i", 0.276, 0.8696, 0.5619], ["O", "2i", 0.3478, 0.0457, 0.0534], ["O", "2i", 0.3829, 0.4893, 0.8839], ["O", "2i", 0.4194, 0.4291, 0.4083]], "relaxed_in": "r²SCAN+rVV10", "before_relaxation": {"source": "a measured one from the Crystallography Open Database", "space_group": "P-1", "cell": {"a": 4.681, "b": 5.763, "c": 26.781, "alpha": 87.24, "beta": 89.41, "gamma": 84.64}, "sites": [["Co", "1a", 0, 0, 0], ["Co", "1f", 0.5, 0, 0.5], ["H", "2i", 0.0565, 0.5586, 0.6407], ["H", "2i", 0.0706, 0.2645, 0.5034], ["H", "2i", 0.0754, 0.8645, 0.8693], ["H", "2i", 0.0846, 0.3899, 0.2774], ["H", "2i", 0.0868, 0.1435, 0.8064], ["H", "2i", 0.1477, 0.9462, 0.4332], ["H", "2i", 0.1552, 0.6109, 0.9597], ["H", "2i", 0.233, 0.3672, 0.4701], ["H", "2i", 0.234, 0.643, 0.0995], ["H", "2i", 0.278, 0.5239, 0.1948], ["H", "2i", 0.2858, 0.6792, 0.6702], ["H", "2i", 0.3029, 0.2891, 0.7266], ["H", "2i", 0.3203, 0.7308, 0.4352], ["H", "2i", 0.3797, 0.7664, 0.3382], ["H", "2i", 0.3846, 0.7832, 0.139], ["H", "2i", 0.3874, 0.7223, 0.9697], ["C", "2i", 0.1628, 0.6949, 0.6412], ["C", "2i", 0.2053, 0.0882, 0.314], ["C", "2i", 0.2073, 0.8444, 0.8433], ["C", "2i", 0.2089, 0.2545, 0.2763], ["C", "2i", 0.2138, 0.0095, 0.8058], ["C", "2i", 0.3425, 0.7137, 0.5939], ["C", "2i", 0.3873, 0.881, 0.3127], ["C", "2i", 0.4006, 0.6425, 0.843], ["C", "2i", 0.4016, 0.223, 0.2352], ["C", "2i", 0.4064, 0.3905, 0.1952], ["C", "2i", 0.4103, 0.9824, 0.7655], ["C", "2i", 0.414, 0.6992, 0.1085], ["C", "2i", 0.4243, 0.1519, 0.7261], ["C", "2i", 0.4861, 0.1399, 0.9328], ["O", "2i", 0.0321, 0.1016, 0.3557], ["O", "2i", 0.2306, 0.6831, 0.9823], ["O", "2i", 0.2326, 0.1818, 0.949], ["O", "2i", 0.2376, 0.3077, 0.4985], ["O", "2i", 0.239, 0.8449, 0.4506], ["O", "2i", 0.2663, 0.8729, 0.5616], ["O", "2i", 0.3387, 0.0295, 0.0529], ["O", "2i", 0.3745, 0.4911, 0.8835], ["O", "2i", 0.445, 0.4335, 0.4087]]}}, "values": {"formation_energy_eV_per_atom": -0.536, "energy_above_hull_meV_per_atom": 166, "cohesive_energy_eV_per_atom": 4.93, "band_gap_eV": 1.49, "gap_is_direct": false, "least_direct_gap_eV": 1.51, "density_g_per_cm3": 1.89, "volume_Å3_per_atom": 8.52, "magnetic_order": "antiferromagnetic", "kind_of_order_is_decided_in_this_method": null, "net_moment_μB_per_formula_unit": 0.0, "covalent_groups_of_non_metals_per_formula_unit": {"C14H10O6": 1, "H2O": 3}, "dimensions_of_bonding": 2, "is_polar": false, "nearest_neighbours_Å": {"H–O": 0.97, "H–C": 1.08, "C–O": 1.25, "C–C": 1.37, "Co–O": 2.05}, "neighbours": {"Co1 and Co2": "6 O at 2.05 to 2.17 Å [CoO₆ octahedron, angles 84 to 96°]", "H1, H3, H4, H5, H9, H10, H11, H12, H14 and H15": "1 C at 1.08 to 1.10 Å", "H2, H6 and H16": "1 O at 0.98 Å, facing 1 O at 1.83 to 1.88 Å (O–H···O 140 to 155°)", "H7": "1 O at 0.97 Å, facing 1 O at 2.02 Å (O–H···O 150°)", "H8 and H13": "1 O at 0.98 to 0.99 Å, facing 1 O at 1.70 to 1.75 Å (O–H···O 159 to 161°)", "C1 and C12": "2 H at 1.09 to 1.10 Å (109° apart), 1 O at 1.42 Å and 1 C at 1.52 Å (O–C–C 108 to 109°)", "C2 and C8": "1 O at 1.36 Å and 2 C at 1.38 to 1.42 Å", "C3, C4, C5, C7, C10 and C13": "1 H at 1.08 Å and 2 C at 1.37 to 1.42 Å (C–C–C 119 to 122°)", "C6 and C14": "2 O at 1.25 to 1.27 Å (126° apart) and 1 C at 1.52 Å", "C9 and C11": "3 C at 1.41 to 1.42 Å", "O1 and O8": "2 C at 1.36 to 1.42 Å (118 to 120° apart)", "O2, O4 and O5": "2 H at 0.97 to 0.99 Å (106 to 110° apart) and 1 Co at 2.05 to 2.09 Å", "O3, O6 and O7": "1 C at 1.26 to 1.27 Å and 1 Co at 2.05 to 2.17 Å (C–O–Co 121 to 130°)", "O9": "1 C at 1.25 Å"}, "lowest_mixture_of_other_formulas": [{"formula": "H2O", "space_group": "R-3", "share_of_atoms": 0.6, "formation_energy_eV_per_atom": -1.067, "structure_is_from": "the Materials Project"}, {"formula": "C", "share_of_atoms": 0.35}, {"formula": "Co3O4", "space_group": "Fd-3m", "share_of_atoms": 0.044, "formation_energy_eV_per_atom": -1.409, "structure_is_from": "the Materials Project"}, {"formula": "Co", "share_of_atoms": 0.006}], "energy_above_that_mixture_meV_per_atom": 166}, "measured": ["Measured at an unlisted temperature: a = 4.681 Å, b = 5.763 Å, c = 26.781 Å, α = 87.24°, β = 89.41° and γ = 84.64° (Ji et al., CrystEngComm, 2010; COD 7238156). The relaxed volume is 5.1% smaller. In the measured cell, the relaxed fractional coordinates put every atom but H within 0.13 Å of its measured place, and every H within 0.44 Å. A measured place of H is often rough, above all where it was found with X-rays, which hardly see H and put it too near the atom that it is bonded to."], "notes_on_the_results": {"notes": ["A learned potential took the first steps in at least one of the crystal's relaxations, and DFT finished the one that gave this structure. No distortion of lower symmetry was looked for, except any that an order of spins or orbitals brings, so the crystal may be unstable against one.", "Its volume ends 5% smaller than in the measured structure from which it began. The calculation leaves out thermal and zero-point expansion.", "The strongest bonds, judged by their lengths, form layers, and the shortest contact between those is H–O at 1.75 Å. Between atoms other than H it is O–O at 2.69 Å.", "The formation energy is relative to ferromagnetic fcc Co (lower in r²SCAN+rVV10 than its usual form), H₂ molecules, graphite and O₂ molecules."]}, "run_times": {"relaxation_and_ground_state": ["The learned potential PET-OMat, first guess at the structure, which DFT may not use (80 atoms): 59 s on 4 vCPUs (AMD EPYC).", "r²SCAN+rVV10 single point, 40 runs: from 9 s (80 atoms, 20 k-points, light settings) to 1.7 min (160 atoms, 20 k-points, spin-polarised, light settings) on 16 vCPUs (AMD EPYC), summing to 26 min.", "r²SCAN+rVV10 relaxation, 19 runs (spin-polarised): from 48 s (80 atoms, 20 k-points, 2 steps) to 4.8 min (160 atoms, 48 k-points, 2 steps) on 16 vCPUs (AMD EPYC), summing to 43 min.", "r²SCAN+rVV10 relaxation, 9 runs (spin-polarised): from 68 s (80 atoms, 60 k-points, 2 steps) to 13 min (160 atoms, 12 k-points, 7 steps) on 16 vCPUs (Intel Xeon), summing to 52 min.", "r²SCAN+rVV10 single point (160 atoms, 48 k-points, spin-polarised): 8.4 min on 16 vCPUs (Intel Xeon).", "r²SCAN+rVV10 single point with band energies, 2 runs (160 atoms, 48 k-points, spin-polarised): 8.3 min (bands at 47 k-points) and 9.7 min (bands at 44 k-points) on 16 vCPUs (Intel Xeon).", "Together these used 39 vCPU-hours."]}}